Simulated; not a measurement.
{"formula": "LuSi", "space_group": "Cmcm", "property": "relaxed structure and ground state", "method": {"name": "r²SCAN+rVV10", "program": "dft", "in_general": "The crystal is relaxed with density functional theory in a plane-wave PAW code, using r²SCAN+rVV10, with spin. That is r²SCAN, a meta-GGA functional, with the nonlocal rVV10 term for dispersion forces. DFT starts from a learned potential's guess (PET-MAD or PET-OMat) where that lies near the starting structure, and from the starting structure too where the guess goes far. A few collinear magnetic orders are tried wherever a moment survives, and the relaxation keeps the starting symmetry unless such an order lowers it. All this is at 0 K, for perfectly ordered crystals, without zero-point energy, spin–orbit coupling or a Hubbard U."}, "structure": {"cell": {"a": 4.122, "b": 10.2, "c": 3.74}, "sites": [["Lu", "4c", 0, 0.1404, 0.25], ["Si", "4c", 0, 0.4212, 0.25]], "relaxed_in": "r²SCAN+rVV10", "starting_structure": "a calculated one from the Materials Project", "before_relaxation": {"space_group": "Cmcm", "cell": {"a": 4.155, "b": 10.261, "c": 3.744}, "sites": [["Lu", "4c", 0, 0.1407, 0.25], ["Si", "4c", 0, 0.4216, 0.25]]}}, "values": {"volume_Å3_per_atom": 19.65, "density_g_per_cm3": 8.58, "formation_energy_eV_per_atom": -0.876, "cohesive_energy_eV_per_atom": 5.58, "band_gap_eV": 0.0, "magnetic_order": "none"}, "notes_on_the_results": {"notes": ["Relaxed LuSi: space group Cmcm, 4 atoms in the primitive cell, 19.65 Å³ per atom, 8.58 g/cm³", "Neighbours: Lu has 7 Si (4 at 2.85, 1 at 2.86 and 2 at 3.04 Å) and 6 Lu (2 at 3.42 and 4 at 3.57 Å). Si has 2 Si at 2.47 Å (99° apart) and 7 Lu (4 at 2.85, 1 at 2.86 and 2 at 3.04 Å).", "Formation energy: −0.876 eV per atom, from hcp Lu (space group P6_3/mmc, ferromagnetic in r²SCAN+rVV10, unlike the real metal; the moments lower it by about 25 meV per atom) and Si (space group Fd-3m).", "Cohesive energy: 5.58 eV per atom, from free atoms. The elements' own are Lu 4.59, Si 4.82. The calculated values leave out spin–orbit coupling, which lowers the cohesive energy of this crystal by 0.08 eV per atom, to 5.50. That estimate has only the changes in the elements' own cohesive energies.", "Magnetism: no moments. No lower state came from starting with parallel spins.", "Band gap (r²SCAN+rVV10): none, so it is a metal. The density of states at the Fermi level, averaged over about 0.1 eV, is 0.42 per eV per atom."]}, "run_times": {"this_calculation": ["r²SCAN+rVV10 single point, 4 runs (4 atoms): from 4 s (120 k-points, spin-polarised) to 7 s (400 k-points, spin-polarised, light settings) on 4 vCPUs (AMD EPYC), summing to 21 s.", "r²SCAN+rVV10 relaxation (4 atoms, 480 k-points, 6 steps): 7 s on 4 vCPUs (AMD EPYC).", "r²SCAN+rVV10 relaxation (4 atoms, 2,646 k-points, 5 steps): 41 s on 16 vCPUs (AMD EPYC).", "r²SCAN+rVV10 single point with band energies (4 atoms, 576 k-points, bands at 432 k-points): 24 s on 16 vCPUs (AMD EPYC).", "Together these used 19 vCPU-minutes."]}}